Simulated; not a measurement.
{"formula": "Ta3Al2C", "space_group": "P4_132", "property": "surface energy and work function", "of": {"face": "(1 1 0)", "termination": "2 Ta, with 2 Al at 0.14 Å beneath it as cut"}, "method": {"name": "r²SCAN on a slab", "program": "dft", "known_error": "In our r²SCAN tests, work functions were 0.2 eV too low on average and up to 0.7 (37 faces of 16 crystals), and five elements' mean surface energies within 21% of measurement; compounds' are untested."}, "notes": ["The surface stress is rough: in our test on one face of a metal, it went from 0.8 to 1.9 N/m with the mesh and the thickness.", "The cut breaks 34.1 Ta–Al (2.90 to 3.01 Å), 11.4 Ta–Ta (2.98 Å), 5.7 Al–Al (2.61 Å) and 5.7 Ta–C (2.21 Å) bonds per nm², for the two new faces together.", "The slab is bare and stoichiometric. A learned potential (PET-OMat) chose its cut and starting positions, from which r²SCAN relaxed it. A reconstruction may have been missed, and no other thickness was tried.", "The values leave out spin–orbit coupling."], "values": {"surface_energy_J_per_m2": 2.51, "work_function_eV": 4.23, "tensile_surface_stress_averaged_over_directions_N_per_m": 1.5, "outer_atoms_move_out_from_slab_middle_A": {"Ta": -0.2}}, "structure": {"cell": {"a": 7.059}, "sites": [["Ta", "12d", 0.125, 0.205, 0.455], ["Al", "8c", 0.0705, 0.0705, 0.0705], ["C", "4a", 0.375, 0.375, 0.375]], "relaxed_in": "r²SCAN", "starting_structure": "a calculated one from the Materials Project", "slab": {"atoms": 72, "thickness_A": 15.0, "surface_cell": {"a": 7.06, "b": 9.98, "gamma": 90.0}}}, "ground_state": {"method": "r²SCAN", "program": "dft", "energy_above_hull_meV_per_atom": 0, "magnetic_order": "none"}, "run_times": {"this_property": ["The learned potential PET-OMat, first guess at the structure, which DFT may not use (24 atoms): 8 s on 4 vCPUs (Intel Xeon).", "The learned potential PET-OMat, screening and relaxations of candidate slabs, 4 runs: from 35 s (at most 112 atoms, 1 face) to 2.1 min (at most 200 atoms, 3 faces) on 16 vCPUs, summing to 6.2 min.", "r²SCAN relaxation in a fixed cell, 5 runs (cell with vacuum): from 4.8 min (72 atoms, 16 k-points, 6 steps) to 34 min (96 atoms, 16 k-points, 7 steps) on 16 vCPUs (AMD EPYC), summing to 82 min.", "r²SCAN single point, 9 runs: from 40 s (24 atoms, 640 k-points) to 9.7 min (96 atoms, 36 k-points, cell with vacuum) on 16 vCPUs, summing to 35 min.", "Together these used 33 vCPU-hours.", "These runs were for 5 cuts of its faces together."]}}